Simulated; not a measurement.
{"formula": "C12H17ClO3", "space_group": "P-1", "property": "electric field gradients and quadrupole couplings", "method": {"name": "r²SCAN+rVV10", "program": "dft", "known_error": "In our tests on 74 crystals, 83 quadrupole couplings of various elements lay typically 10% from the measured ones, and within 25% four times in five, though small ones can be far off."}, "notes": ["The gradients are for atoms at rest. Vzz is the tensor's principal value of largest size. A coupling is the size of eQVzz/h, for the isotope's tabulated quadrupole moment Q (Stone, IAEA, INDC(NDS)-0833, 2021). A site's number counts its element's sites in the structure's order.", "Our tests had no ²H. Where water or a CH₃, NH₃ or NH₄ group turns, a measured coupling is an average, and can be far smaller.", "The remaining notes are on the crystal's structure and ground state.", "In a crystal of molecules, the gap in r²SCAN+rVV10 was typically 35 to 45% narrower than by G₀W₀ in our tests."], "caution": "Some of these results are doubtful; see the notes after them.", "structure": {"cell": {"a": 7.285, "b": 8.315, "c": 10.743, "alpha": 112.79, "beta": 89.68, "gamma": 110.12}, "sites": [["C", "2i", 0.0496, 0.1481, 0.1965], ["C", "2i", 0.085, 0.8472, 0.1632], ["C", "2i", 0.1228, 0.2269, 0.8043], ["C", "2i", 0.1335, 0.2092, 0.6586], ["C", "2i", 0.1438, 0.908, 0.7482], ["C", "2i", 0.1842, 0.0609, 0.228], ["C", "2i", 0.2175, 0.4397, 0.8936], ["C", "2i", 0.2573, 0.1255, 0.8202], ["C", "2i", 0.2754, 0.8083, 0.7653], ["C", "2i", 0.3062, 0.6668, 0.6385], ["C", "2i", 0.3274, 0.1887, 0.6181], ["C", "2i", 0.4272, 0.182, 0.7401], ["H", "2i", 0.0249, 0.1136, 0.088], ["H", "2i", 0.0783, 0.7957, 0.0523], ["H", "2i", 0.1066, 0.8688, 0.6391], ["H", "2i", 0.1217, 0.5074, 0.8763], ["H", "2i", 0.1743, 0.7852, 0.1967], ["H", "2i", 0.1655, 0.5479, 0.5935], ["H", "2i", 0.2171, 0.1135, 0.339], ["H", "2i", 0.2299, 0.4612, 1.0005], ["H", "2i", 0.2908, 0.0593, 0.5252], ["H", "2i", 0.3226, 0.1044, 0.1886], ["H", "2i", 0.3447, 0.7252, 0.5623], ["H", "2i", 0.3645, 0.5074, 0.8732], ["H", "2i", 0.3814, 0.1052, 0.9707], ["H", "2i", 0.4187, 0.6186, 0.66], ["H", "2i", 0.4145, 0.3048, 0.5923], ["H", "2i", 0.466, 0.68, 0.1934], ["H", "2i", 0.5051, 0.0846, 0.7098], ["O", "2i", 0.01, 0.2153, 0.5872], ["O", "2i", 0.3184, 0.1858, 0.96], ["O", "2i", 0.3527, 0.8456, 0.8787], ["Cl", "2i", 0.1728, 0.4037, 0.2725]], "relaxed_in": "r²SCAN+rVV10", "starting_structure": "a measured one from the Crystallography Open Database"}, "values": {"sites": {"C1": {"Vzz_1e21_V_per_m2": 4.87, "asymmetry": 0.24}, "C2": {"Vzz_1e21_V_per_m2": -0.76, "asymmetry": 0.8}, "C3": {"Vzz_1e21_V_per_m2": 0.38, "asymmetry": 0.9}, "C4": {"Vzz_1e21_V_per_m2": 5.57, "asymmetry": 0.12}, "C5": {"Vzz_1e21_V_per_m2": -0.79, "asymmetry": 0.37}, "C6": {"Vzz_1e21_V_per_m2": 0.87, "asymmetry": 0.93}, "C7": {"Vzz_1e21_V_per_m2": 1.45, "asymmetry": 0.06}, "C8": {"Vzz_1e21_V_per_m2": 2.6, "asymmetry": 0.35}, "C9": {"Vzz_1e21_V_per_m2": 5.57, "asymmetry": 0.18}, "C10": {"Vzz_1e21_V_per_m2": -0.65, "asymmetry": 0.96}, "C11": {"Vzz_1e21_V_per_m2": 0.47, "asymmetry": 0.85}, "C12": {"Vzz_1e21_V_per_m2": -0.78, "asymmetry": 0.62}, "H1": {"Vzz_1e21_V_per_m2": 2.74, "asymmetry": 0.06, "isotope": "2H", "quadrupole_coupling_size_MHz": 0.189, "highest_NQR_line_MHz": 0.145}, "H2": {"Vzz_1e21_V_per_m2": 2.73, "asymmetry": 0.04, "isotope": "2H", "quadrupole_coupling_size_MHz": 0.188, "highest_NQR_line_MHz": 0.143}, "H3": {"Vzz_1e21_V_per_m2": 2.51, "asymmetry": 0.02, "isotope": "2H", "quadrupole_coupling_size_MHz": 0.174, "highest_NQR_line_MHz": 0.131}, "H4": {"Vzz_1e21_V_per_m2": 2.79, "asymmetry": 0.03, "isotope": "2H", "quadrupole_coupling_size_MHz": 0.192, "highest_NQR_line_MHz": 0.146}, "H5": {"Vzz_1e21_V_per_m2": 2.74, "asymmetry": 0.04, "isotope": "2H", "quadrupole_coupling_size_MHz": 0.19, "highest_NQR_line_MHz": 0.144}, "H6": {"Vzz_1e21_V_per_m2": 2.7, "asymmetry": 0.03, "isotope": "2H", "quadrupole_coupling_size_MHz": 0.187, "highest_NQR_line_MHz": 0.141}, "H7": {"Vzz_1e21_V_per_m2": 2.71, "asymmetry": 0.02, "isotope": "2H", "quadrupole_coupling_size_MHz": 0.187, "highest_NQR_line_MHz": 0.142}, "H8": {"Vzz_1e21_V_per_m2": 2.79, "asymmetry": 0.04, "isotope": "2H", "quadrupole_coupling_size_MHz": 0.193, "highest_NQR_line_MHz": 0.147}, "H9": {"Vzz_1e21_V_per_m2": 2.7, "asymmetry": 0.03, "isotope": "2H", "quadrupole_coupling_size_MHz": 0.186, "highest_NQR_line_MHz": 0.141}, "H10": {"Vzz_1e21_V_per_m2": 2.72, "asymmetry": 0.01, "isotope": "2H", "quadrupole_coupling_size_MHz": 0.188, "highest_NQR_line_MHz": 0.142}, "H11": {"Vzz_1e21_V_per_m2": 2.79, "asymmetry": 0.05, "isotope": "2H", "quadrupole_coupling_size_MHz": 0.193, "highest_NQR_line_MHz": 0.147}, "H12": {"Vzz_1e21_V_per_m2": 2.77, "asymmetry": 0.04, "isotope": "2H", "quadrupole_coupling_size_MHz": 0.192, "highest_NQR_line_MHz": 0.146}, "H13": {"Vzz_1e21_V_per_m2": 3.82, "asymmetry": 0.15, "isotope": "2H", "quadrupole_coupling_size_MHz": 0.264, "highest_NQR_line_MHz": 0.208}, "H14": {"Vzz_1e21_V_per_m2": 2.8, "asymmetry": 0.02, "isotope": "2H", "quadrupole_coupling_size_MHz": 0.194, "highest_NQR_line_MHz": 0.146}, "H15": {"Vzz_1e21_V_per_m2": 2.78, "asymmetry": 0.02, "isotope": "2H", "quadrupole_coupling_size_MHz": 0.192, "highest_NQR_line_MHz": 0.145}, "H16": {"Vzz_1e21_V_per_m2": 2.75, "asymmetry": 0.01, "isotope": "2H", "quadrupole_coupling_size_MHz": 0.19, "highest_NQR_line_MHz": 0.143}, "H17": {"Vzz_1e21_V_per_m2": 2.78, "asymmetry": 0.01, "isotope": "2H", "quadrupole_coupling_size_MHz": 0.192, "highest_NQR_line_MHz": 0.145}, "O1": {"Vzz_1e21_V_per_m2": -16.8, "asymmetry": 0.29, "isotope": "17O", "quadrupole_coupling_size_MHz": 10.4, "highest_NQR_line_MHz": 3.07}, "O2": {"Vzz_1e21_V_per_m2": -16.7, "asymmetry": 0.95, "isotope": "17O", "quadrupole_coupling_size_MHz": 10.3, "highest_NQR_line_MHz": 2.75}, "O3": {"Vzz_1e21_V_per_m2": -17.9, "asymmetry": 0.3, "isotope": "17O", "quadrupole_coupling_size_MHz": 11.1, "highest_NQR_line_MHz": 3.26}, "Cl": {"Vzz_1e21_V_per_m2": 33.0, "asymmetry": 0.04, "Vzz_axis": "towards a neighbouring C", "isotope": "35Cl", "quadrupole_coupling_size_MHz": 65.2, "highest_NQR_line_MHz": 32.6}}}, "ground_state": {"method": "r²SCAN+rVV10", "program": "dft", "energy_above_hull_meV_per_atom": 150, "magnetic_order": "none"}, "notes_on_the_results": {"notes": ["By Löwdin's projections, Cl's p orbital along the axis of Vzz holds 1.32 electrons, and the two across it 1.96 each on average. These counts move charge from anions to cations, so they compare only between sites with like neighbours, and to about 0.03 electron. In our tests such counts followed large changes of a gradient, but not always those of about 10%.", "Where the asymmetry is near 1, Vzz's sign and axis say little.", "The remaining notes are on the crystal's structure and ground state.", "Its volume ends 6% smaller than in the measured structure from which it began. The calculation leaves out thermal and zero-point expansion."]}, "run_times": {"this_property": ["r²SCAN+rVV10 single point with electric field gradients (66 atoms, 80 k-points): 21 s on 16 vCPUs (Intel Xeon).", "r²SCAN+rVV10 single point (66 atoms, 80 k-points): 39 s on 16 vCPUs (Intel Xeon).", "Together these used 16 vCPU-minutes."]}}